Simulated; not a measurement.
{"material": "amorphous SiO₂/largely crystalline HfO₂ with an oxide layer of 75% Y and 25% Tl", "family": "dipole layers between amorphous silica and largely crystalline hafnia", "design": {"dopant": "Tl", "codopant": "Y", "share": 75}, "added_cations_1e14_per_cm2": {"Tl": 1.81, "Y": 5.44}, "method": "Learned potentials made this structure. NEP89 quenched the two films, and PET-MAD relaxed them, and then, with every mass set to 25 u, melted the middle of the stack at 5000 K, held it at 3200 K for 4.5 ps, cooled it to 1400 K in 9 ps and then to 100 K, and relaxed it. r²SCAN at 500 eV (PAW, Γ point, dipole correction) then relaxed it for up to 12 steps, towards 0.12 eV/Å. Atoms tagged 0 stayed where the potentials put them, and those tagged 2 moved as one body. The undoped stacks' and crystalline oxides' values were calculated beforehand in the DFT code, with the same PAW files. A threshold shift is the vacuum step of a blank, which is the same stack with a layer of HfO₂, less this stack's.", "check_against_measurements": "This method missed its check: for six elements, differences between mean shifts were 0.32 V off, where 0.25 was allowed and predicting no change gives 0.44. That supports a large change's direction, and not its size. The other quantities are unchecked. No measured shift was compared for Tl. Measured with Y alone, in other stacks: −0.14 V for 0.1 nm of its oxide, and −0.22 V for 0.7 nm (Zheng et al., IEEE Transactions on Electron Devices, 2022).", "limits": "There is no silicon channel, gate metal or fixed charge, and the layer was put at the interface by hand. The potentials have no explicit long-range electrostatics. PET-MAD's energies favour large dipoles more than r²SCAN's do, so it probably exaggerates differences between layers. The slab's free faces can set its gap. The melt's height is fixed by an assumed volume for each oxide, which the added thickness mostly repeats.", "note": "This is one small glass. Its step scatters from glass to glass by 0.6 to 1.2 V, depending on the layer, so only the mean of many is a prediction. A state's shares are as the DFT code divides it among the atoms, and another division would give other shares.", "zero_of_the_shifts": "The blank only adds HfO₂ to HfO₂, which should shift nothing, yet its vacuum step lies 0.26 ± 0.05 V from that of the stack with no layer, for an unknown cause. So the zero of these shifts is unsure by about that much, and those from the blank were mostly more negative than the measured ones.", "threshold_shift_of_all_cells_V": {"mean": -0.614, "standard_error": 0.071, "cells": 126, "mean_from_the_stack_with_no_layer": -0.345}, "r2SCAN": {"vacuum_step_hafnia_less_silica_eV": -1.265, "slab_gap_eV": 3.636, "highest_filled_state_shares": {"Si": 0.0, "O": 0.58, "Hf": 0.06, "Y": 0.0, "Tl": 0.36}, "lowest_empty_state_shares": {"Si": 0.01, "O": 0.4, "Hf": 0.13, "Y": 0.1, "Tl": 0.36}, "threshold_shift_V": -0.131, "largest_force_left_eV_per_angstrom": 0.1, "dopants": {"Tl": {"effective_coordination_number": 5.64, "oxygen_bond_angstrom": 2.788, "share_of_its_oxygens_on_Si": 0.33, "share_of_its_oxygens_on_Hf": 0.67}, "Y": {"effective_coordination_number": 4.92, "oxygen_bond_angstrom": 2.239, "share_of_its_oxygens_on_Si": 0.64, "share_of_its_oxygens_on_Hf": 0.44}}, "Si_O_Si_bridges": 40, "oxygens_on_one_Si": 16, "O_O_bonds": 0}, "structure_from_the_learned_potentials": {"cell_angstrom": [10.5, 10.5, 29.0], "elements": "Si O O Si O O O O O O O O O O Si O O O O Si O Si O Si O O O Si O O Si O Si Si O O O O O Si O O Si Si Si Si Si O O O O O O Si Si O O O Si Si Si Si O O O O O O Si Si O O O O Hf O O Hf Hf O O Hf O O O O O Hf Hf O O Hf Hf O O Hf O O O O O Hf O O O Hf Hf Hf O O Hf O O O Hf O O O O O O O O Hf O Hf Hf Hf Hf O O O O O O O O Hf Hf Hf Hf O O O O O Y O Tl Y O Y Y O O Tl O O O Y O Y", "tags": "100111110011010010000000101011011001100100010100000110010011110011111001221221222221111112221121211121212221121212221122112211212111221212221111111111111111111111", "positions_angstrom": [[5.875, 6.044, 9.634], [6.033, 1.217, 6.198], [3.886, 8.082, 8.514], [5.524, 5.161, 13.995], [10.395, 4.105, 15.612], [10.425, 8.228, 13.805], [10.355, 0.646, 9.415], [6.912, 5.005, 10.33], [4.447, 2.524, 7.925], [1.002, 2.716, 5.161], [6.739, 8.673, 12.006], [8.954, 4.134, 11.834], [8.086, 0.843, 7.884], [1.44, 7.96, 9.601], [3.244, 1.565, 8.454], [6.092, 9.52, 7.73], [4.274, 5.576, 13.066], [9.304, 9.105, 7.933], [6.905, 5.936, 5.927], [1.547, 9.244, 5.765], [5.449, 5.414, 8.177], [9.769, 4.477, 8.394], [0.288, 3.91, 7.294], [2.596, 6.413, 5.888], [2.44, 3.212, 15.95], [10.462, 9.365, 5.486], [8.164, 9.771, 10.087], [6.982, 0.121, 6.9], [6.65, 2.837, 11.795], [4.566, 6.242, 10.57], [2.14, 1.703, 5.776], [0.074, 4.928, 9.789], [7.702, 8.324, 10.676], [4.805, 9.402, 8.701], [7.857, 9.764, 5.832], [9.039, 3.234, 9.233], [5.802, 6.301, 15.07], [8.753, 5.523, 7.704], [1.642, 5.239, 5.29], [5.222, 9.358, 11.853], [5.622, 3.816, 6.026], [9.032, 7.354, 5.869], [8.516, 5.862, 6.14], [9.882, 3.654, 10.567], [4.952, 2.414, 6.374], [1.003, 1.085, 10.509], [9.152, 8.893, 6.298], [4.192, 6.049, 5.869], [2.104, 0.169, 5.224], [2.278, 7.878, 5.183], [9.487, 4.816, 5.279], [2.416, 1.673, 9.878], [5.121, 0.158, 12.748], [5.515, 5.344, 6.541], [2.284, 7.912, 8.266], [5.151, 9.634, 10.261], [2.138, 6.531, 7.443], [2.01, 1.713, 7.412], [9.021, 10.406, 8.855], [3.744, 6.638, 11.951], [1.373, 4.386, 16.266], [7.252, 4.29, 11.72], [3.814, 0.082, 8.292], [1.738, 9.137, 7.369], [1.207, 10.43, 11.591], [4.224, 4.811, 17.25], [6.794, 7.432, 9.636], [4.189, 8.197, 12.325], [9.488, 0.355, 15.276], [0.465, 4.179, 5.704], [3.65, 2.209, 5.427], [8.942, 7.676, 11.474], [7.368, 10.062, 23.772], [2.121, 3.05, 23.79], [8.19, 7.938, 19.885], [2.121, 10.055, 23.778], [4.564, 6.547, 23.838], [4.938, 8.703, 19.049], [5.993, 3.051, 22.298], [9.808, 3.054, 23.836], [7.368, 3.058, 23.766], [0.748, 10.056, 22.306], [9.81, 6.558, 23.829], [7.102, 5.292, 17.577], [0.817, 10.154, 20.122], [9.866, 8.547, 18.921], [0.981, 3.031, 20.192], [6.805, 7.126, 16.558], [7.219, 4.876, 19.556], [2.12, 6.558, 23.788], [4.564, 3.045, 23.833], [0.75, 3.057, 22.315], [0.052, 4.696, 19.542], [8.308, 0.598, 19.152], [10.133, 4.805, 22.02], [6.587, 0.254, 16.381], [2.157, 8.303, 21.826], [6.205, 3.154, 20.15], [6.033, 9.951, 20.28], [1.91, 5.877, 15.771], [7.405, 8.305, 21.821], [1.642, 8.288, 19.532], [10.131, 8.307, 22.014], [8.887, 3.759, 18.87], [2.16, 4.808, 21.833], [8.663, 8.306, 23.403], [3.412, 1.298, 23.411], [6.512, 1.259, 19.395], [3.457, 7.196, 19.256], [7.406, 4.813, 21.817], [2.191, 1.225, 19.511], [4.564, 10.048, 23.836], [7.09, 8.242, 18.317], [9.81, 10.056, 23.829], [8.66, 1.306, 23.4], [7.404, 1.306, 21.814], [0.917, 1.191, 18.04], [6.259, 6.635, 20.155], [10.132, 1.309, 22.016], [4.877, 1.299, 22.014], [3.228, 9.809, 19.369], [4.787, 7.808, 17.148], [4.882, 4.802, 22.023], [3.412, 8.297, 23.412], [8.861, 6.098, 19.841], [3.276, 6.573, 17.292], [8.66, 4.805, 23.403], [4.326, 2.902, 16.651], [5.994, 10.051, 22.303], [1.105, 4.735, 17.864], [6.47, 2.31, 17.517], [0.902, 6.493, 20.194], [2.156, 1.31, 21.826], [4.88, 8.299, 22.021], [8.613, 6.996, 15.641], [7.37, 6.557, 23.782], [8.074, 2.861, 14.561], [0.751, 6.556, 22.311], [5.999, 6.552, 22.308], [3.416, 4.799, 23.416], [9.918, 10.464, 18.22], [5.145, 1.224, 15.486], [6.871, 5.208, 13.008], [1.667, 7.907, 17.534], [0.308, 2.488, 11.261], [6.764, 8.955, 15.592], [6.255, 1.849, 13.596], [0.125, 1.22, 14.558], [2.494, 10.495, 13.887], [0.222, 7.513, 15.798], [5.566, 10.42, 17.985], [9.953, 3.051, 13.738], [8.221, 3.468, 16.701], [8.28, 0.009, 14.231], [8.674, 1.063, 16.577], [3.564, 4.464, 19.819], [5.292, 3.696, 14.67], [2.164, 6.63, 11.99], [10.108, 9.654, 16.24], [8.238, 8.283, 13.777], [3.666, 2.074, 18.399], [0.694, 8.12, 11.558]]}, "structure_after_r2SCAN": {"cell_angstrom": [10.5, 10.5, 29.0], "elements": "Si O O Si O O O O O O O O O O Si O O O O Si O Si O Si O O O Si O O Si O Si Si O O O O O Si O O Si Si Si Si Si O O O O O O Si Si O O O Si Si Si Si O O O O O O Si Si O O O O Hf O O Hf Hf O O Hf O O O O O Hf Hf O O Hf Hf O O Hf O O O O O Hf O O O Hf Hf Hf O O Hf O O O Hf O O O O O O O O Hf O Hf Hf Hf Hf O O O O O O O O Hf Hf Hf Hf O O O O O Y O Tl Y O Y Y O O Tl O O O Y O Y", "tags": "100111110011010010000000101011011001100100010100000110010011110011111001221221222221111112221121211121212221121212221122112211212111221212221111111111111111111111", "positions_angstrom": [[5.932, 5.986, 9.63], [6.033, 1.217, 6.198], [3.886, 8.082, 8.514], [5.53, 4.913, 13.93], [10.615, 3.779, 15.506], [10.536, 7.949, 13.738], [10.361, 0.622, 9.399], [6.964, 4.916, 10.284], [4.447, 2.524, 7.925], [1.002, 2.716, 5.161], [6.78, 8.563, 11.986], [8.992, 4.044, 11.814], [8.086, 0.843, 7.884], [1.434, 7.939, 9.586], [3.244, 1.565, 8.454], [6.092, 9.52, 7.73], [4.281, 5.427, 13.054], [9.304, 9.105, 7.933], [6.905, 5.936, 5.927], [1.547, 9.244, 5.765], [5.449, 5.414, 8.177], [9.769, 4.477, 8.394], [0.288, 3.91, 7.294], [2.596, 6.413, 5.888], [2.636, 2.819, 15.868], [10.462, 9.365, 5.486], [8.164, 9.746, 10.089], [6.982, 0.121, 6.9], [6.75, 2.672, 11.683], [4.635, 6.154, 10.577], [2.14, 1.703, 5.776], [0.089, 4.897, 9.79], [7.746, 8.27, 10.646], [4.805, 9.402, 8.701], [7.857, 9.764, 5.832], [9.057, 3.207, 9.208], [5.824, 5.934, 15.114], [8.753, 5.523, 7.704], [1.642, 5.239, 5.29], [5.255, 9.222, 11.837], [5.622, 3.816, 6.026], [9.032, 7.354, 5.869], [8.516, 5.862, 6.14], [9.918, 3.598, 10.539], [4.952, 2.414, 6.374], [1.029, 1.009, 10.489], [9.152, 8.893, 6.298], [4.192, 6.049, 5.869], [2.104, 0.169, 5.224], [2.278, 7.878, 5.183], [9.487, 4.816, 5.279], [2.427, 1.646, 9.878], [5.131, 0.03, 12.717], [5.515, 5.344, 6.541], [2.284, 7.912, 8.266], [5.171, 9.556, 10.26], [2.138, 6.531, 7.443], [2.01, 1.713, 7.412], [9.014, 10.398, 8.857], [3.782, 6.505, 11.939], [1.6, 4.03, 16.164], [7.3, 4.147, 11.65], [3.814, 0.082, 8.292], [1.738, 9.137, 7.369], [1.234, 10.351, 11.558], [4.448, 4.422, 17.162], [6.85, 7.366, 9.611], [4.227, 8.065, 12.326], [9.71, 0.041, 15.18], [0.465, 4.179, 5.704], [3.65, 2.209, 5.427], [8.999, 7.606, 11.406], [7.735, 9.649, 23.672], [2.487, 2.638, 23.689], [8.498, 7.552, 19.767], [2.487, 9.642, 23.677], [4.931, 6.135, 23.738], [5.231, 8.32, 18.956], [6.36, 2.638, 22.198], [10.175, 2.642, 23.735], [7.735, 2.645, 23.665], [1.114, 9.643, 22.205], [10.176, 6.145, 23.729], [7.379, 4.902, 17.492], [1.122, 9.743, 20.018], [10.162, 8.148, 18.769], [1.316, 2.625, 20.083], [7.032, 6.739, 16.48], [7.541, 4.483, 19.471], [2.487, 6.145, 23.688], [4.931, 2.632, 23.733], [1.117, 2.644, 22.214], [0.363, 4.3, 19.466], [8.638, 0.211, 19.066], [10.5, 4.392, 21.92], [6.849, -0.089, 16.229], [2.523, 7.89, 21.725], [6.549, 2.746, 20.051], [6.388, 9.527, 20.171], [2.153, 5.503, 15.647], [7.772, 7.892, 21.72], [1.939, 7.88, 19.396], [10.498, 7.894, 21.914], [9.197, 3.379, 18.782], [2.526, 4.395, 21.732], [9.03, 7.893, 23.302], [3.779, 0.885, 23.31], [6.832, 0.853, 19.277], [3.736, 6.78, 19.116], [7.773, 4.4, 21.716], [2.477, 0.827, 19.419], [4.93, 9.635, 23.736], [7.39, 7.829, 18.2], [10.176, 9.643, 23.728], [9.026, 0.893, 23.299], [7.77, 0.893, 21.714], [1.227, 0.782, 17.928], [6.589, 6.238, 20.061], [10.499, 0.896, 21.915], [5.243, 0.886, 21.914], [3.53, 9.409, 19.257], [5.062, 7.473, 17.075], [5.249, 4.389, 21.923], [3.779, 7.885, 23.311], [9.183, 5.72, 19.747], [3.562, 6.217, 17.138], [9.027, 4.392, 23.302], [4.516, 2.523, 16.565], [6.361, 9.638, 22.203], [1.36, 4.369, 17.759], [6.756, 1.909, 17.421], [1.226, 6.093, 20.088], [2.523, 0.897, 21.726], [5.247, 7.886, 21.92], [8.804, 6.622, 15.506], [7.736, 6.144, 23.681], [8.217, 2.578, 14.484], [1.117, 6.143, 22.211], [6.366, 6.139, 22.208], [3.782, 4.386, 23.316], [10.213, 10.08, 18.101], [5.375, 0.903, 15.404], [6.869, 5.033, 12.945], [1.944, 7.539, 17.388], [0.33, 2.415, 11.23], [6.958, 8.57, 15.491], [6.36, 1.671, 13.494], [0.275, 0.952, 14.417], [2.712, 10.29, 14.004], [0.429, 7.151, 15.675], [5.901, 10.017, 17.871], [10.085, 2.797, 13.624], [8.488, 3.102, 16.634], [8.432, -0.296, 14.22], [8.95, 0.727, 16.506], [3.937, 4.085, 19.713], [5.318, 3.4, 14.494], [2.205, 6.504, 11.93], [10.373, 9.324, 16.096], [8.357, 7.988, 13.714], [3.942, 1.682, 18.308], [0.756, 8.046, 11.549]]}, "run_times": ["melt and quench of 2 cells with the learned potential PET-MAD, 64 runs (162 atoms): 1,993 to 5,493 s each on 4 vCPUs (AMD EPYC, Intel Xeon).", "r²SCAN relaxation, 126 runs (162 atoms): 98 to 1,571 s each on 16 vCPUs (AMD EPYC, Intel Xeon).", "HSE06 single point, 3 runs (162 atoms): 834 to 1,563 s each on 16 vCPUs (Intel Xeon)."]}